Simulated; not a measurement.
{"formula": "Ag2CdSnSeS3", "space_group": "Cm", "property": "Seebeck coefficient against doping and temperature", "of": {"carriers": "holes"}, "method": {"name": "Boltzmann equation at a constant relaxation time, on HSE06's bands with spin–orbit coupling, as our own script fitted them to its levels and r²SCAN's", "program": "The DFT code and BoltzTraP2 26.3.1", "known_error": "In our tests on 16 doped crystals with gaps under 1 eV in r²SCAN, it missed 66 measured coefficients by 20 μV/K in the median, and nine in ten by under 70."}, "notes": ["BoltzTraP2 interpolated the bands from 298 k-points that symmetry leaves distinct, and misses further points near the edges by about 2 meV.", "Each mass is that of one parabolic band with as many holes and the same conductivity or Seebeck coefficient.", "The values without an axis are for grains of all orientations side by side. In so low a symmetry the axes are the conductivity's principal ones, which are found anew at each doping and temperature.", "While one sign of carrier conducts, the coefficient depends on how the relaxation time changes with energy, and not on its length. The second set of values has scattering in proportion to the density of states, which in doped crystals missed measurements by more, nearly always falling short, and sometimes had the wrong sign.", "Doping only moves the Fermi level in the static crystal's bands, which is crude at 10²¹ per cm³. Phonon drag and polarons are left out, and whether the crystal can be so doped or so heated isn't calculated.", "The remaining notes are on the crystal's structure and ground state.", "r²SCAN+rVV10 puts Cu's and Ag's filled d levels too high, so such a compound's gap is typically 0.6 to 1.1 eV too narrow, and can close."], "caution": "Some of these results are doubtful; see the notes after them.", "structure": {"cell": {"a": 8.214, "b": 8.092, "c": 7.252, "beta": 124.16}, "sites": [["Ag", "4b", 0, 0.2295, 0], ["Cd", "2a", 0.4849, 0, 0.481], ["Sn", "2a", 0.9853, 0, 0.4856], ["Se", "2a", 0.3576, 0, 0.7452], ["S", "2a", 0.8603, 0, 0.7182], ["S", "4b", 0.3681, 0.261, 0.2417]], "relaxed_in": "r²SCAN+rVV10", "starting_structure": "a calculated one from the Open Quantum Materials Database"}, "values": {"net_doping_per_cm3": [1e+18, 1e+19, 1e+20, 1e+21], "seebeck_coefficient_microvolt_per_K": {"300 K": [496, 302, 142, 74], "600 K": [638, 441, 259, 127], "900 K": [712, 524, 331, 164]}, "seebeck_coefficient_with_scattering_by_density_of_states_microvolt_per_K": {"300 K": [421, 228, 65, 13], "600 K": [531, 334, 150, 44], "900 K": [392, 408, 220, 80]}, "seebeck_coefficient_by_axis_microvolt_per_K": {"best conducting": {"300 K": [485, 291, 130, 76], "600 K": [625, 429, 248, 124], "900 K": [704, 511, 320, 155]}, "second": {"300 K": [510, 316, 150, 65], "600 K": [641, 444, 258, 120], "900 K": [706, 521, 328, 162]}, "third": {"300 K": [567, 375, 214, 80], "600 K": [710, 512, 319, 150], "900 K": [754, 580, 383, 200]}}, "conductivity_over_relaxation_time_1e18_per_ohm_m_s": {"300 K": [0.045, 0.44, 3.7, 26], "600 K": [0.033, 0.33, 3.1, 24], "900 K": [0.027, 0.27, 2.6, 22]}, "conductivity_over_relaxation_time_by_axis_1e18_per_ohm_m_s": {"best conducting": {"300 K": [0.097, 0.94, 7.5, 46], "600 K": [0.064, 0.64, 5.8, 44], "900 K": [0.05, 0.49, 4.8, 39]}, "second": {"300 K": [0.03, 0.3, 2.7, 19], "600 K": [0.024, 0.24, 2.3, 18], "900 K": [0.02, 0.19, 1.9, 16]}, "third": {"300 K": [0.0075, 0.076, 0.9, 12], "600 K": [0.01, 0.1, 1.1, 12], "900 K": [0.012, 0.12, 1.2, 12]}}, "undoped_seebeck_coefficient_microvolt_per_K": {"600 K": -633, "900 K": -428}, "undoped_seebeck_coefficient_with_scattering_by_density_of_states_microvolt_per_K": {"600 K": -948, "900 K": -626}, "undoped_seebeck_coefficient_by_axis_microvolt_per_K": {"best conducting": {"600 K": -353, "900 K": -251}, "second": {"600 K": -792, "900 K": -557}, "third": {"600 K": -820, "900 K": -507}}, "undoped_conductivity_over_relaxation_time_1e18_per_ohm_m_s": {"600 K": 6.9e-05, "900 K": 0.0055}, "undoped_conductivity_over_relaxation_time_by_axis_1e18_per_ohm_m_s": {"best conducting": {"600 K": 7.9e-05, "900 K": 0.0061}, "second": {"600 K": 6.4e-05, "900 K": 0.0053}, "third": {"600 K": 6.3e-05, "900 K": 0.0051}}, "undoped_carriers_of_each_sign_per_cm3": {"600 K": 360000000000000.0, "900 K": 3.2e+16}, "fermi_level_below_the_valence_band_top_eV": {"300 K": [-0.09, -0.02, 0.06, 0.2], "600 K": [-0.24, -0.12, 0.01, 0.18], "900 K": [-0.44, -0.26, -0.07, 0.15]}, "conductivity_mass_in_electron_masses": {"300 K": [0.63, 0.64, 0.76, 1.1], "600 K": [0.86, 0.86, 0.92, 1.2], "900 K": [1.0, 1.1, 1.1, 1.3]}, "seebeck_mass_in_electron_masses": {"300 K": [1.0, 1.0, 1.2, 2.6], "600 K": [1.5, 1.5, 1.7, 2.4], "900 K": [1.9, 2.0, 2.0, 2.3]}, "highest_power_factor_over_relaxation_time_1e10_W_per_m_K2_s": {"300 K": 14, "600 K": 39, "900 K": 61}, "doping_at_that_power_factor_per_cm3": {"300 K": 1e+21, "600 K": 1e+21, "900 K": 1e+21}, "seebeck_coefficient_at_that_power_factor_microvolt_per_K": {"300 K": 74, "600 K": 127, "900 K": 164}, "with_a_coefficient_of_at_least_100_microvolt_per_K": {"highest_power_factor_over_relaxation_time_1e10_W_per_m_K2_s": {"300 K": 9.3}, "doping_at_that_power_factor_per_cm3": {"300 K": 3e+20}, "seebeck_coefficient_at_that_power_factor_microvolt_per_K": {"300 K": 101}}, "gap_of_these_bands_eV": 1.14}, "ground_state": {"method": "r²SCAN+rVV10", "program": "dft", "energy_above_hull_meV_per_atom": 23, "magnetic_order": "none"}, "notes_on_the_results": {"notes": ["The bands are r²SCAN's, corrected by a fit to HSE06's own levels at 49 k-points. Near the edges the fit misses a point that is left out of it by about 3 meV, on average.", "The bands have a gap of 1.14 eV, against a gap of 0.52 eV in r²SCAN with spin–orbit coupling.", "Within 0.3 eV of their top, the valence bands have maxima at Γ (one valley).", "The undoped values hang on the gap, and the coefficient above all on the assumption that electrons and holes have the same relaxation time. At 600 and 900 K they hold only for a perfect crystal, since a real one's defects can outnumber so few carriers. At 600 K the coefficient can be tens of μV/K off, since the sums count no state over 18 kT from the Fermi level. At 300 K the gap is too wide for the sums to give them.", "The highest power factor is sought among the dopings of 10¹⁷ to 10²¹ per cm³ that give the coefficient the carriers' own sign, and leave the Fermi level within 0.5 eV of the gap. At 300, 600 and 900 K it is still rising at one of those limits. At 300 K its coefficient is under 100 μV/K in size, so the carriers' own conduction of heat would leave a poor thermoelectric."]}, "run_times": {"this_property": ["r²SCAN single point, 2 runs (8 atoms): 11 s (60 k-points) and 22 s (180 k-points) on 4 vCPUs (AMD EPYC).", "r²SCAN single point with band energies (8 atoms, 128 k-points, bands at 172 k-points): 14 s on 16 vCPUs (AMD EPYC).", "r²SCAN single point with band energies (8 atoms, 128 k-points, bands at 5 k-points): 18 s on 4 vCPUs (AMD EPYC).", "r²SCAN+SOC single point with band energies, 7 runs (8 atoms, 100 k-points): from 18 s (bands at 5 k-points) to 56 s (bands at 83 k-points) on 16 vCPUs (AMD EPYC), summing to 4.1 min.", "Gaussian-process model of a hybrid's correction to the bands, 3 runs: 1 to 2 s each on 4 vCPUs (AMD EPYC), summing to 5 s.", "HSE06+SOC single point with band energies, 2 runs (8 atoms, 16 k-points, light settings): 3.4 min (bands at 23 k-points) and 4.2 min (bands at 18 k-points) on 16 vCPUs (AMD EPYC).", "BoltzTraP2, band interpolation and Boltzmann transport (8 atoms, 8 bands, 298 irreducible k-points): 15 s on 4 vCPUs (AMD EPYC).", "BoltzTraP2, band interpolation and search for valleys (8 atoms, 8 bands, 298 irreducible k-points): 13 s on 4 vCPUs (AMD EPYC).", "Together these used 3.3 vCPU-hours."]}}